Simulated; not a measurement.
{"formula": "Ba6PtAs2N", "space_group": "P2_1/c", "property": "relaxed structure and formation energy", "method": {"name": "r²SCAN+rVV10", "program": "our DFT code"}, "notes": ["A learned potential took the relaxation's first steps, and DFT finished it. No distortion of lower symmetry was looked for, except any that an order of spins or orbitals brings, so the crystal may be unstable against one.", "The values with spin–orbit coupling rest on a further run, with no atom moved and the spins started along c. All the others leave it out. In our tests on six compounds, our DFT code and VASP differed by 0.01 eV per atom on average in the coupling's effect on the formation energy.", "The hull is built from a list of measured and predicted phases of these elements, in the same method. Most of those were relaxed by a learned potential and then loosely by DFT, which in a few left the potential's cell as it was.", "In our tests the cohesive energies of 22 transition metals missed by 0.4 eV per atom on average, and a compound carries its elements' errors in proportion.", "A label such as Ba1 counts that element's sites, in the structure's order.", "The formation energy is relative to bcc Ba, fcc Pt, grey As and N₂ molecules.", "Our list of phases has no other structure of this formula, so none was compared."], "caution": "Some of these results are doubtful; see the notes after them.", "structure": {"cell": {"a": 7.549, "b": 8.34, "c": 13.184, "beta": 124.51}, "sites": [["Ba", "4e", 0.1418, 0.1757, 0.4406], ["Ba", "4e", 0.2727, 0.7045, 0.4403], ["Ba", "4e", 0.3894, 0.0463, 0.267], ["Pt", "2a", 0, 0, 0], ["As", "4e", 0.2119, 0.0881, 0.75], ["N", "2d", 0.5, 0, 0.5]], "relaxed_in": "r²SCAN+rVV10", "before_relaxation": {"source": "a calculated one from the Alexandria database", "space_group": "P2_1/c", "cell": {"a": 7.673, "b": 8.442, "c": 13.473, "beta": 124.45}, "sites": [["Ba", "4e", 0.1392, 0.1747, 0.4371], ["Ba", "4e", 0.2699, 0.7037, 0.4382], ["Ba", "4e", 0.3929, 0.046, 0.2667], ["Pt", "2a", 0, 0, 0], ["As", "4e", 0.2123, 0.0899, 0.7503], ["N", "2d", 0.5, 0, 0.5]]}}, "values": {"formation_energy_eV_per_atom": -0.997, "energy_above_hull_meV_per_atom": 63, "cohesive_energy_eV_per_atom": 4.04, "band_gap_eV": 0.0, "states_at_fermi_level_per_eV_per_atom": 0.09, "unenhanced_sommerfeld_coefficient_mJ_per_K2_per_mol_of_atoms": 0.21, "density_g_per_cm3": 5.74, "volume_Å3_per_atom": 34.2, "magnetic_order": "ferromagnetic", "kind_of_order_is_decided_in_this_method": false, "net_moment_μB_per_formula_unit": 1.0, "formation_energy_with_spin_orbit_eV_per_atom": -0.982, "band_gap_with_spin_orbit_eV": 0.0, "states_at_fermi_level_with_spin_orbit_per_eV_per_atom": 0.1, "dimensions_of_bonding": 3, "is_polar": false, "nearest_neighbours_Å": {"Ba–N": 2.72, "Ba–Pt": 3.08, "Ba–As": 3.27}, "neighbours": {"Ba1": "1 N at 2.77 Å, 1 Pt at 3.17 Å, 3 As (1 at 3.27, 1 at 3.46 and 1 at 3.87 Å) and 3 Ba (1 at 3.84, 1 at 3.89 and 1 at 3.92 Å)", "Ba2": "1 N at 2.85 Å, 1 Pt at 3.10 Å, 3 As (1 at 3.34, 1 at 3.50 and 1 at 3.84 Å) and 2 Ba at 3.82 and 3.89 Å [BaNAs₃, with angles of 81 to 155°]", "Ba3": "1 N at 2.72 Å, 1 Pt at 3.08 Å and 2 As at 3.29 and 3.34 Å [BaNAs₂, with angles of 94, 108 and 131°]", "Pt": "6 Ba (2 at 3.08, 2 at 3.10 and 2 at 3.17 Å) [octahedron, angles 86 to 94°]", "As": "8 Ba at 3.27 to 3.87 Å", "N": "6 Ba (2 at 2.72, 2 at 2.77 and 2 at 2.85 Å) [NBa₆ octahedron, angles 87 to 93°]"}, "lowest_mixture_of_other_formulas": [{"formula": "Ba3AsN", "space_group": "P6_3/mmc", "share_of_atoms": 0.5, "formation_energy_eV_per_atom": -1.068, "structure_is_by_analogy": true}, {"formula": "Ba20As13", "space_group": "Fdd2", "share_of_atoms": 0.254, "formation_energy_eV_per_atom": -1.345, "structure_is_from": "the Materials Project"}, {"formula": "Ba3Pt2", "space_group": "R-3", "share_of_atoms": 0.231, "formation_energy_eV_per_atom": -0.743, "structure_is_by_analogy": true}, {"formula": "BaPt", "space_group": "P6_3/mmc", "share_of_atoms": 0.015, "formation_energy_eV_per_atom": -0.852, "structure_is_from": "the Materials Project"}], "energy_above_that_mixture_meV_per_atom": 63}, "notes_on_the_results": {"notes": ["The states at the Fermi level are averaged over about 0.1 eV. Its bands overlap so little that this average may be what gives it most of them, so they and the Sommerfeld coefficient are only rough.", "Through its 3 As and 1 N, Ba1 shares edges with 6 Ba, and corners with 14 Ba (Ba–As/N–Ba 72 to 180°). Through its 3 As and 1 N, Ba2 shares edges with 5 Ba, and corners with 16 Ba (Ba–N/As–Ba 72 to 180°). Through its 2 As and 1 N, Ba3 shares edges with 3 Ba, and corners with 13 Ba (Ba–N/As–Ba 73 to 180°). That count leaves out Pt.", "The magnetic order is undecided, since a rougher run with opposed spins, which are slight within the atomic spheres, ended near or below parallel spins and wasn't followed up. DFT often gives a metal weak moments that the real one lacks, so this one's may not be real.", "It has no gap, as the valence and conduction bands overlap, by at least 0.03 eV.", "With spin–orbit coupling it has no gap, as the valence and conduction bands, of both spins together, overlap by at least 0.03 eV. Without it there is none, as they overlap by at least 0.03 eV. The two overlaps come from different k-points, so a change in them needn't all be the coupling's.", "Its bands, in r²SCAN+rVV10, touch or overlap only slightly, and that functional can close a real gap."], "on_the_method": {"known_error": "On compounds with a large volume per atom in our tests, it missed measured formation enthalpies by 0.06 eV per atom and volumes by 1.7% on average. Its competing phases and elements may have used any of our builds. Put on one zero, their energies agreed within 0.13 meV per atom in nine of ten, but about one magnetic run in fifty ended in another state."}}, "run_times": {"relaxation_and_ground_state": ["The learned potential PET-MAD, first guess at the structure, which DFT may not use (20 atoms): 11 s on 4 vCPUs (AMD EPYC).", "Our DFT code, r²SCAN+rVV10 single point, 13 runs (20 atoms): from 9 s (18 k-points, spin-polarised) to 70 s (72 k-points, spin-polarised, light settings) on 16 vCPUs, summing to 6.1 min.", "Our DFT code, r²SCAN+rVV10 relaxation, 2 runs (20 atoms, 60 k-points): 50 s (5 steps) and 76 s (spin-polarised, 6 steps) on 16 vCPUs (Intel Xeon).", "Our DFT code, r²SCAN+rVV10 single point with band energies, 4 runs (20 atoms, 140 k-points, spin-polarised): from 38 s (bands at 37 k-points) to 73 s (bands at 3 k-points) on 16 vCPUs, summing to 3.7 min.", "Our DFT code, r²SCAN+rVV10 single point with density of states (20 atoms, 36 k-points, 288-point k-mesh for the density of states, spin-polarised): 2.2 min on 16 vCPUs (Intel Xeon).", "Our DFT code, r²SCAN+rVV10+SOC single point with density of states (20 atoms, 36 k-points, 288-point k-mesh for the density of states): 25 min on 16 vCPUs (Intel Xeon).", "Our DFT code, r²SCAN+rVV10+SOC single point with band energies (20 atoms, 36 k-points, bands at 20 k-points): 98 s on 16 vCPUs (Intel Xeon).", "Together these used 11 vCPU-hours."]}}